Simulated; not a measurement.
{"series": "Responses to fields and strains: ZrO2 with n Mg on cation sites and n anion vacancies, in a cell of 32 formula units, as a (001) film at 0% strain", "what_changes": "the number n", "about": "These values are gathered from the members' own records, and the series may have further members that aren't given here. A pair of members is compared in the methods that have both. The methods disagree on it if two put it in opposite orders, each by more than any stated margin, and it's otherwise too close to tell if one is within that margin. Signs are counted likewise. A percentage is null where the mean size is within the margin. Agreement between methods doesn't show that they're right.", "quantities": [{"quantity": "the polar phase's static permittivity normal to the film", "methods_and_checks": ["DFT, for one domain at 0 K, from structures that the learned potential PET-MAD proposed. Each functional has its own relaxations. Against measurements, the static permittivity of stress-free cells in r²SCAN+rVV10 had errors of −31 to +145% (8 values) in HfO2 and its alloys and −11 to +27% (6 values) in ZrO2 and its alloys."], "members": [{"member": "n = 0 (Zr32O64)", "r²SCAN+rVV10": 26.7, "r²SCAN": 27.6, "PBEsol": 27.4, "LDA": 25.5}, {"member": "n = 1 (Zr31MgO63)", "r²SCAN+rVV10": 27.4, "r²SCAN": 28.2, "PBEsol": 28.2, "LDA": 26.5}, {"member": "n = 2 (Zr30Mg2O62)", "note": "In r²SCAN+rVV10 the polar cell lies 27% of the way from the pure phase to the tetragonal phase, so its piezoelectric constants can be far from an undistorted one's. The polar phase's ions don't respond linearly to fields of ±1 MV/cm in r²SCAN+rVV10, so its linear values may hold only for much smaller ones.", "r²SCAN+rVV10": 51.5, "r²SCAN": 43.8, "PBEsol": 42.7}], "agreement": {"margin": 0.4, "all methods": {"on_each_member's_sign": {"agree": 3, "disagree": 0}, "on_each_pair's_order": {"agree": 3, "disagree": 0}}, "r²SCAN against r²SCAN+rVV10": {"on_each_member's_sign": {"agree": 3, "disagree": 0}, "on_each_pair's_order": {"agree": 3, "disagree": 0}, "mean_difference": -2.0, "mean_absolute_difference_as_percent_of_the_mean_size": 8.9, "mean_absolute_difference_in_changes_between_members_as_percent_of_their_mean_size": 34.7}, "PBEsol against r²SCAN+rVV10": {"on_each_member's_sign": {"agree": 3, "disagree": 0}, "on_each_pair's_order": {"agree": 3, "disagree": 0}, "mean_difference": -2.43, "mean_absolute_difference_as_percent_of_the_mean_size": 9.8, "mean_absolute_difference_in_changes_between_members_as_percent_of_their_mean_size": 38.7}, "LDA against r²SCAN+rVV10": {"on_each_member's_sign": {"agree": 2, "disagree": 0}, "on_each_pair's_order": {"agree": 1, "disagree": 0}, "mean_difference": -1.05, "mean_absolute_difference_as_percent_of_the_mean_size": 3.9, "mean_absolute_difference_in_changes_between_members_as_percent_of_their_mean_size": 42.9}}}, {"quantity": "the polar phase's e33, in C/m²", "methods_and_checks": ["DFT, for one domain at 0 K, from structures that the learned potential PET-MAD proposed. Each functional has its own relaxations. Signs are for an axis along the polarisation, as counted from the fluorite structure. This quantity wasn't checked against measurements in HfO2 or ZrO2."], "members": [{"member": "n = 0 (Zr32O64)", "r²SCAN+rVV10": -1.66, "r²SCAN": -1.49, "PBEsol": -1.57, "LDA": -1.78}, {"member": "n = 1 (Zr31MgO63)", "r²SCAN+rVV10": -1.47, "r²SCAN": -1.31, "PBEsol": -1.38, "LDA": -1.61}, {"member": "n = 2 (Zr30Mg2O62)", "note": "In r²SCAN+rVV10 the polar cell lies 27% of the way from the pure phase to the tetragonal phase, so its piezoelectric constants can be far from an undistorted one's. The polar phase's ions don't respond linearly to fields of ±1 MV/cm in r²SCAN+rVV10, so its linear values may hold only for much smaller ones.", "r²SCAN": -0.22, "PBEsol": -0.38}]}, {"quantity": "the polar phase's d33 with its plane clamped, in pm/V", "methods_and_checks": ["DFT, for one domain at 0 K, from structures that the learned potential PET-MAD proposed. Each functional has its own relaxations. Signs are for an axis along the polarisation, as counted from the fluorite structure. This quantity wasn't checked against measurements in HfO2 or ZrO2."], "members": [{"member": "n = 0 (Zr32O64)", "r²SCAN+rVV10": -4.42, "r²SCAN": -3.91, "PBEsol": -4.3, "LDA": -4.77}, {"member": "n = 1 (Zr31MgO63)", "r²SCAN+rVV10": -3.93, "r²SCAN": -3.5, "PBEsol": -3.83, "LDA": -4.29}, {"member": "n = 2 (Zr30Mg2O62)", "note": "In r²SCAN+rVV10 the polar cell lies 27% of the way from the pure phase to the tetragonal phase, so its piezoelectric constants can be far from an undistorted one's. The polar phase's ions don't respond linearly to fields of ±1 MV/cm in r²SCAN+rVV10, so its linear values may hold only for much smaller ones.", "r²SCAN": -0.12, "PBEsol": -0.52}]}, {"quantity": "the tetragonal phase's static permittivity normal to the film, with its fourfold axis in the film's plane", "methods_and_checks": ["DFT, for one domain at 0 K, from structures that the learned potential PET-MAD proposed. Each functional has its own relaxations. Against measurements, the static permittivity of stress-free cells in r²SCAN+rVV10 had errors of −31 to +145% (8 values) in HfO2 and its alloys and −11 to +27% (6 values) in ZrO2 and its alloys."], "members": [{"member": "n = 0 (Zr32O64)", "r²SCAN+rVV10": 69.7, "r²SCAN": 81.7, "PBEsol": 76.4, "LDA": 58.3}, {"member": "n = 1 (Zr31MgO63)", "r²SCAN+rVV10": 69.0, "r²SCAN": 83.0, "PBEsol": 77.8, "LDA": 57.2}, {"member": "n = 2 (Zr30Mg2O62)", "note": "In every method the tetragonal cell has distorted with the cell's own period, and only 71% of the Hf and Zr that could have eight bonds keep them. That can halve its permittivity.", "r²SCAN+rVV10": 43.1, "r²SCAN": 43.4, "PBEsol": 44.5}], "agreement": {"margin": 0.6, "all methods": {"on_each_member's_sign": {"agree": 3, "disagree": 0}, "on_each_pair's_order": {"agree": 2, "disagree": 1}}, "r²SCAN against r²SCAN+rVV10": {"on_each_member's_sign": {"agree": 3, "disagree": 0}, "on_each_pair's_order": {"agree": 2, "disagree": 1}, "mean_difference": 8.77, "mean_absolute_difference_as_percent_of_the_mean_size": 14.5, "mean_absolute_difference_in_changes_between_members_as_percent_of_their_mean_size": 51.5}, "PBEsol against r²SCAN+rVV10": {"on_each_member's_sign": {"agree": 3, "disagree": 0}, "on_each_pair's_order": {"agree": 2, "disagree": 1}, "mean_difference": 5.63, "mean_absolute_difference_as_percent_of_the_mean_size": 9.3, "mean_absolute_difference_in_changes_between_members_as_percent_of_their_mean_size": 27.8}, "LDA against r²SCAN+rVV10": {"on_each_member's_sign": {"agree": 2, "disagree": 0}, "on_each_pair's_order": {"agree": 1, "disagree": 0}, "mean_difference": -11.6, "mean_absolute_difference_as_percent_of_the_mean_size": 16.7, "mean_absolute_difference_in_changes_between_members_as_percent_of_their_mean_size": 57.1}}}, {"quantity": "the monoclinic phase's static permittivity normal to the film, with its long axis (when stress-free) along the film's normal and its twofold axis in the film's plane", "methods_and_checks": ["DFT, for one domain at 0 K, from structures that the learned potential PET-MAD proposed. Each functional has its own relaxations. Against measurements, the static permittivity of stress-free cells in r²SCAN+rVV10 had errors of −31 to +145% (8 values) in HfO2 and its alloys and −11 to +27% (6 values) in ZrO2 and its alloys."], "members": [{"member": "n = 0 (Zr32O64)", "r²SCAN+rVV10": 16.4, "r²SCAN": 16.8, "PBEsol": 17.0, "LDA": 16.0}, {"member": "n = 1 (Zr31MgO63)", "r²SCAN+rVV10": 16.3, "r²SCAN": 16.7, "PBEsol": 16.9, "LDA": 15.9}, {"member": "n = 2 (Zr30Mg2O62)", "r²SCAN+rVV10": 16.2, "r²SCAN": 16.6, "PBEsol": 16.8}], "agreement": {"margin": 0.2, "all methods": {"on_each_member's_sign": {"agree": 3, "disagree": 0}, "on_each_pair's_order": {"agree": 0, "disagree": 0, "too_close_to_tell": 3}}, "r²SCAN against r²SCAN+rVV10": {"on_each_member's_sign": {"agree": 3, "disagree": 0}, "on_each_pair's_order": {"agree": 0, "disagree": 0, "too_close_to_tell": 3}, "mean_difference": 0.4, "mean_absolute_difference_as_percent_of_the_mean_size": 2.5, "mean_absolute_difference_in_changes_between_members_as_percent_of_their_mean_size": null}, "PBEsol against r²SCAN+rVV10": {"on_each_member's_sign": {"agree": 3, "disagree": 0}, "on_each_pair's_order": {"agree": 0, "disagree": 0, "too_close_to_tell": 3}, "mean_difference": 0.6, "mean_absolute_difference_as_percent_of_the_mean_size": 3.7, "mean_absolute_difference_in_changes_between_members_as_percent_of_their_mean_size": null}, "LDA against r²SCAN+rVV10": {"on_each_member's_sign": {"agree": 2, "disagree": 0}, "on_each_pair's_order": {"agree": 0, "disagree": 0, "too_close_to_tell": 1}, "mean_difference": -0.4, "mean_absolute_difference_as_percent_of_the_mean_size": 2.4, "mean_absolute_difference_in_changes_between_members_as_percent_of_their_mean_size": null}}}]}